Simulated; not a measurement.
{"formula": "LiAl(PO4)(OH)", "space_group": "P-1", "property": "relaxed structure and ground state", "method": {"name": "HSEsol", "program": "dft", "in_general": "The crystal is relaxed with density functional theory in a plane-wave PAW code, using HSEsol, a hybrid of PBEsol with a quarter of exact exchange at short range, with spin. DFT starts from a learned potential's guess (PET-MAD or PET-OMat) where that lies near the starting structure, and from the starting structure too where the guess goes far. A few collinear magnetic orders are tried wherever a moment survives, and the relaxation keeps the starting symmetry unless such an order lowers it. All this is at 0 K, for perfectly ordered crystals, without zero-point energy, spin–orbit coupling, a Hubbard U or long-range dispersion forces. Here r²SCAN relaxes each crystal first and searches its magnetic orders. HSEsol then relaxes it again on a coarser k-mesh, and its energy is corrected to the usual mesh by the change that r²SCAN shows between the two. In HSE06, where we tested it, that leaves an error of about 2 meV per atom in an insulator, and up to 20 in a metal. Where both functionals give a crystal no moments and a gap of over 0.15 eV, and r²SCAN shows that the coarser mesh displaces its structure, that is corrected in the same way.", "caveats": ["HSEsol keeps HSE06's screening length, which HSE06's authors chose partly by its agreement with 13 solids' measured band gaps, and this crystal may have been among them."]}, "structure": {"cell": {"a": 4.996, "b": 5.163, "c": 6.992, "alpha": 106.48, "beta": 109.25, "gamma": 98.04}, "sites": [["Li", "2i", 0.2507, 0.6096, 0.1834], ["Al", "1a", 0, 0, 0], ["Al", "1b", 0, 0, 0.5], ["H", "2i", 0.3444, 0.0712, 0.3469], ["P", "2i", 0.3253, 0.6414, 0.7676], ["O", "2i", 0.1199, 0.673, 0.8903], ["O", "2i", 0.1405, 0.9603, 0.275], ["O", "2i", 0.2631, 0.792, 0.6055], ["O", "2i", 0.3025, 0.3324, 0.6606], ["O", "2i", 0.3562, 0.2394, 0.0715]], "relaxed_in": "HSEsol", "starting_structure": "a measured one from the Crystallography Open Database", "before_relaxation": {"space_group": "P-1", "cell": {"a": 5.032, "b": 5.188, "c": 7.019, "alpha": 106.62, "beta": 109.27, "gamma": 97.9}, "sites": [["Li", "2i", 0.2506, 0.6102, 0.1899], ["Al", "1a", 0, 0, 0], ["Al", "1b", 0, 0, 0.5], ["H", "2i", 0.312, 0.054, 0.348], ["P", "2i", 0.3261, 0.6418, 0.7665], ["O", "2i", 0.1221, 0.6753, 0.8897], ["O", "2i", 0.1361, 0.9581, 0.2735], ["O", "2i", 0.2627, 0.7903, 0.6035], ["O", "2i", 0.3018, 0.3326, 0.6592], ["O", "2i", 0.3562, 0.24, 0.0743]]}}, "values": {"volume_Å3_per_atom": 8.76, "density_g_per_cm3": 3.07, "formation_energy_eV_per_atom": -2.55, "band_gap_eV": 7.97, "least_direct_gap_eV": 8.01, "magnetic_order": "none"}, "measured": ["Measured at an unlisted temperature: a = 5.032 Å, b = 5.188 Å, c = 7.019 Å, α = 106.62°, β = 109.27° and γ = 97.90° (Groat et al., American Mineralogist 75, 992, 1990; COD 9001290). The relaxed volume is 1.5% smaller. In the measured cell, the relaxed fractional coordinates put every atom but H within 0.05 Å of its measured place, and every H within 0.18 Å. A measured place of H is often rough, above all where it was found with X-rays, which hardly see H and put it too near the atom that it is bonded to."], "notes_on_the_results": {"notes": ["Relaxed LiAl(PO₄)(OH): space group P-1, 18 atoms in the primitive cell, 8.76 Å³ per atom, 3.07 g/cm³", "Neighbours: Li has 6 O (5 at 1.96 to 2.07 and 1 at 2.81 Å) and 1 Li at 2.73 Å [3 more O at 3.21 to 3.30 Å]. Al1 and Al2 have 6 O at 1.84 to 1.91 Å [AlO₆ octahedron, angles 86 to 94°]. H has 1 O at 0.98 Å, and faces 1 O at 1.87 Å (O–H···O 160°). P has 4 O (1 at 1.52, 2 at 1.53 and 1 at 1.54 Å). O1 has 1 P at 1.54 Å, 1 Al at 1.91 Å and 2 Li at 2.00 and 2.07 Å. O2 has 1 H at 0.98 Å, 2 Al at 1.90 Å and 1 Li at 1.96 Å. O3 has 1 P at 1.52 Å, 1 Al at 1.91 Å (P–O–Al 140°) and 1 Li at 2.81 Å. O4 and O5 have 1 P at 1.53 Å, 1 Al at 1.84 to 1.88 Å and 1 Li at 2.06 to 2.07 Å. The shortest Li–P distance is 2.61 Å, Li–Al 2.90 Å and Al–Al 3.50 Å.", "DFT ends in this structure both from the starting structure and from a learned potential's guess. Those two relaxations were in r²SCAN, from whose result HSEsol went on.", "Formation energy: −2.550 eV per atom, from bcc Li (space group Im-3m), fcc Al (space group Fm-3m), H₂ molecules, black P (space group Cmce; measured enthalpies usually start from red P or else from white P, which lies higher) and O₂ molecules.", "Magnetism: no moments.", "r²SCAN had relaxed the crystal to 8.93 Å³ per atom.", "Band gap (HSEsol): 7.97 eV, indirect, from a point near k = (0.33, 0.09, −0.22) to Γ. The least direct gap is 8.01 eV, at Γ. On this structure r²SCAN's gap is 6.91 eV, and its least direct gap is 6.95 eV. Here k is in the reciprocal axes of the conventional cell."]}, "run_times": {"this_calculation": ["r²SCAN single point, 4 runs (18 atoms): from 6 s (72 k-points, spin-polarised) to 35 s (270 k-points) on 16 vCPUs, summing to 60 s.", "r²SCAN single point (18 atoms, 3×3×3 k-mesh): 3 s on 4 vCPUs (AMD EPYC).", "r²SCAN relaxation, 2 runs (18 atoms, 7 steps): 9 s (72 k-points) and 17 s (45 k-points) on 16 vCPUs (Intel Xeon).", "HSEsol relaxation (18 atoms, 3×3×3 k-mesh, 7 steps): 2.1 min on 16 vCPUs (AMD EPYC).", "r²SCAN single point with band energies, 2 runs (18 atoms, 72 k-points): 18 s (bands at 30 k-points) and 22 s (bands at 260 k-points) on 16 vCPUs (AMD EPYC).", "HSEsol single point with band energies (18 atoms, 45 k-points, bands at 2 k-points): 68 s on 16 vCPUs (AMD EPYC).", "Together these used 86 vCPU-minutes."]}}